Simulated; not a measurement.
{"step": "C2H2* → CHC* + H*", "covered_by": "Al*, 16 in the cell, or 15.6 a nm²", "face": "IrAl(110)", "about": "Part of a network of reactions for the thermal atomic layer deposition of IrAl on itself. The slab was cut from the crystal at rev-vdW-DF2's lattice (a = 3.006 Å), and is 6.5 Å thick, with its lowest 50% of atoms held and Al and Ir outermost. In rev-vdW-DF2 it had the lowest surface energy, by only 1 to 3%, of 8 endings of 5 low-index faces that aren't polar, each in its smallest cell, at chemical potentials midway between those of the film's equilibria with its two neighbouring solids. In rev-vdW-DF2's tests of this slab with Cl, CO and an adatom, a finer k-mesh than the energies' moved an energy of adsorption by up to 0.04 eV (2.2%), a wider cell (where the site was the same) by 0.02 eV (1.0%), and more held layers by 0.08 eV (4.1%), where the percentages are of those energies' mean size.", "method": "Plane-wave PAW DFT in our DFT code. rev-vdW-DF2 made the structures and vibrations, from starts that learned potentials proposed, and r²SCAN+rVV10, optB88-vdW and RPBE are single points on those structures. optB88-vdW is close kin to rev-vdW-DF2, so their agreement shows little. RPBE has no dispersion, so it binds large fragments too weakly, to the slab and to each other. A star marks what is adsorbed. Energies are electronic, with no zero-point energy unless they say so. PET-MAD ran with D3 dispersion. The slab is Al32Ir32, with its lowest 32 atoms held, in a cell of 1.02 nm² by 25 Å, with a dipole correction. Its k-mesh is 2×2 shifted for structures and 3×3 for energies, which are extrapolated from a Gaussian smearing of 0.2 eV. Each energy had a search for lower electronic states. rev-vdW-DF2's also tested for a magnet, and the other methods have spin only where it found one. In a bond or a structure the slab's atoms are marked (s) and the layer's (l), and z is from the slab's highest atom under the layer alone. Atoms count as bonded within 1.22 times the sum of their covalent radii plus 0.1 Å, and hollows of different stacking aren't told apart. Wavenumbers are with the slab held still, so by the reduced mass the stretch of a bond to one of its atoms is too low, by up to about half where that atom is much the lighter. The layer is held still too, so the stretch of a heavy atom's bond to one of its light atoms can be several times too low. The layer serves as the surface. Its atoms stay near their places in the lowest arrangement found in which all touch the slab, and none of the slab's moves by over about 1.8 Å. Each energy is taken against that layer alone. Whatever the equation names is added to the whole layer. Whether such a layer would form, or last at a process's temperature, isn't tested here. Each reactant and product is at its lowest found, in a cell of its own with the whole layer.", "the_layer_alone_in_rev-vdW-DF2": {"copies_by_their_bonds": {"Al to 1 Al and 2 Ir": 8, "Al to 2 Al and 1 Ir": 8}, "contacts_of_bonding_length_between_copies": {"Al–Al": 48}}, "search": "The learned potential PET-MAD began 18 scans and 40 guesses with the bonds half made, and refined the lowest. DFT tried 2 of its lowest paths, and a lower one may exist. Moves between sites are taken to be faster than the step.", "known_errors": ["Against 15 barriers of small molecules on Ru, Rh, Ir and NiAl, derived from measurements (three are those of functionals that match molecular beams, one of them RPBE), the mean absolute error was 0.41 eV (46% of the mean size) in rev-vdW-DF2, 0.50 (55%) in r²SCAN+rVV10, 0.35 (39%) in optB88-vdW and 0.16 (18%) in RPBE. On average rev-vdW-DF2 put the 7 from the gas 0.56 eV (77%) too low, the 5 splittings on the surface 0.29 eV (31%) too low and the 3 recombinations 0.28 eV (22%) too high. In rev-vdW-DF2, 29 differences between them of over 0.2 eV (0.87 on average) were 58% off, and 86% had the right sign. So rev-vdW-DF2 missed our pass mark (0.2 eV and 25%, with differences under 50% off and 85% right in sign). RPBE met it. Trends between faces are barely tested. No measured case had a halogen, a precursor or a large ligand, or was on Mo or a silicide.", "That check is of clean faces. Among spectators only two values were checked, water's binding among O on Ru and CO's barrier to burning among O on Rh (with 0.44 of a layer, against the measured 0.5), and the mean absolute error was 0.18 eV (20% of the mean size) in rev-vdW-DF2, 0.33 (37%) in r²SCAN+rVV10, 0.18 (21%) in optB88-vdW and 0.27 (30%) in RPBE. These are too few for a pass.", "A lower arrangement may exist. A fragment that is no step's reactant has seldom had such a start.", "Of 161 random states and tops on covered faces, a search twice as long from another seed found one lower by over 0.1 eV for 29 (18%), by 1.12 eV at most, and only a higher one for 25. It found one for 1 of the 2 that had none.", "In 14 random cases with no spin in the narrower cells, VASP's r²SCAN+rVV10 gave the saddles' heights over their two ends within 0.008 eV of this program's on average (1.0% of their mean size), and 0.04 eV at worst."], "outcome": "The top is a saddle that was converged on DFT's forces, with a negative curvature along its mode. DFT relaxations from its two sides gave the structures before and after it. Those could stop at 0.05 eV/Å, so either may be a shelf and no true minimum.", "top_above_the_reactants_eV": {"covered": {"rev-vdW-DF2": 1.75, "r²SCAN+rVV10": 1.81, "optB88-vdW": 1.78, "RPBE": 1.79, "range": "0.06 eV, 3% of their mean size (0.06 eV without RPBE)"}, "clean": {"rev-vdW-DF2": 1.67, "r²SCAN+rVV10": 1.72, "optB88-vdW": 1.74, "RPBE": 1.69}}, "top_above_the_free_molecule_eV": {"covered": {"rev-vdW-DF2": -0.4, "r²SCAN+rVV10": -0.68, "optB88-vdW": -0.37, "RPBE": 0.4, "range": "1.08 eV, 234% of their mean size (0.31 eV without RPBE)", "signs": "differ, but only by RPBE's"}, "clean": {"rev-vdW-DF2": -1.08, "r²SCAN+rVV10": -1.38, "optB88-vdW": -0.86, "RPBE": -0.38}}, "top_above_the_products_eV": {"covered": {"rev-vdW-DF2": 0.86, "r²SCAN+rVV10": 0.93, "optB88-vdW": 0.91, "RPBE": 0.8, "range": "0.13 eV, 15% of their mean size (0.07 eV without RPBE)"}, "clean": {"rev-vdW-DF2": 1.15, "r²SCAN+rVV10": 1.25, "optB88-vdW": 1.19, "RPBE": 1.12}}, "reaction_energy_eV": {"covered": {"rev-vdW-DF2": 0.88, "r²SCAN+rVV10": 0.88, "optB88-vdW": 0.88, "RPBE": 0.99, "range": "0.11 eV, 12% of their mean size (0.00 eV without RPBE)", "signs": "agree"}, "clean": {"rev-vdW-DF2": 0.52, "r²SCAN+rVV10": 0.47, "optB88-vdW": 0.55, "RPBE": 0.57}}, "rise_of_the_top_from_the_clean_face_eV": {"rev-vdW-DF2": 0.68, "r²SCAN+rVV10": 0.7, "optB88-vdW": 0.49, "RPBE": 0.78, "range": "0.29 eV, 44% of their mean size (0.21 eV without RPBE)", "signs": "agree"}, "rates": {"about": "By transition-state theory, at kT/h over the highest in free energy of the top and the two sides, with no tunnelling, diffusion or count of equivalent paths. Where two fragments meet, a constant is per site, and is to be multiplied by both coverages. The adsorbate's atoms vibrate harmonically on a rigid slab, with imaginary modes and those under 50 cm⁻¹ raised to that, which understates the entropy of what is loosely bound. They leave out the layer's own vibrations and the entropy of its arrangements.", "°C": [200, 300, 400], "forward": {"rev-vdW-DF2_zero_point_change_to_the_top_eV": -0.17, "rev-vdW-DF2_prefactor_over_the_top_at_300_°C_per_s": "8.5e+12", "log10_rate_constant_per_s": {"rev-vdW-DF2": [-3.9, -0.9, 1.2], "r²SCAN+rVV10": [-4.6, -1.5, 0.7], "optB88-vdW": [-4.3, -1.2, 0.9], "RPBE": [-4.4, -1.3, 0.9], "range": [0.7, 0.6, 0.5], "range_without_RPBE": [0.7, 0.6, 0.5]}}, "backward": {"rev-vdW-DF2_zero_point_change_to_the_top_eV": -0.04, "rev-vdW-DF2_prefactor_over_the_top_at_300_°C_per_s": "7.5e+12", "log10_rate_constant_per_s": {"rev-vdW-DF2": [4.1, 5.7, 6.8], "r²SCAN+rVV10": [3.4, 5.1, 6.3], "optB88-vdW": [3.6, 5.3, 6.4], "RPBE": [4.8, 6.2, 7.2], "range": [1.4, 1.1, 0.9], "range_without_RPBE": [0.7, 0.6, 0.5]}}, "from_the_gas": {"about": "Of an ideal gas that is trapped at every collision, and then either leaves or takes this step, on 15 sites a nm².", "collisions_per_site_and_s_at_10_Pa": [16000.0, 14000.0, 13000.0], "log10_chance_per_collision": {"rev-vdW-DF2": [0.0, -0.1, -0.3], "r²SCAN+rVV10": [0.0, 0.0, 0.0], "optB88-vdW": [0.0, -0.2, -0.4], "RPBE": [-6.9, -6.4, -5.9], "range": [6.9, 6.4, 5.9], "range_without_RPBE": [0.0, 0.2, 0.4]}}}, "in_rev-vdW-DF2": {"apart": {"C2H2*": "C to 3 Al (×2)", "CHC*": "C to 3 Al (×2)", "H*": "H to 2 Al"}, "along_the_path": {"before": {"eV_against_the_top_on_the_structures_mesh": -1.79, "parting_C3–H4_Å": 1.1, "bonded": "C to 3 Al (×2)"}, "top": {"eV_against_the_top_on_the_structures_mesh": 0.0, "parting_C3–H4_Å": 1.7, "bonded": "C to 3 Al (×2); H to 2 Al"}, "after": {"eV_against_the_top_on_the_structures_mesh": -0.24, "parting_C3–H4_Å": 2.45, "bonded": "C to 3 Al (×2); H to 2 Al"}}, "at_the_top": {"bonds_to_the_slab_Å": {"C1–Al(l)": [2.02, 2.13, 2.21], "C3–Al(l)": [1.89, 2.06, 2.11], "H4–Al(l)": [1.81, 1.97]}, "own_bonds_Å": {"C1–H2": 1.1, "C1–C3": 1.43}, "bader_charge_e": "not given, as its basins were doubtful", "work_function_eV": {"the_layer_alone": 4.38, "with_it": 4.22}, "wavenumbers_cm-1": "844i 285 322 398 454 495 697 833 1036 1073 1177 2942", "structure_Å": "C1 0.00 0.00 3.48; H2 -0.28 0.15 4.53; C3 1.18 -0.73 3.12; H4 2.63 0.14 3.25; Al(l) -0.51 -1.73 2.35; Al(l) -1.17 0.86 2.07; Al(l) 1.46 1.11 2.26; Al(l) 2.34 -1.74 2.03; Al(l) 4.07 0.94 2.18"}}, "run_times": ["a search for a fragment's layers with the learned potential PET-MAD (84 atoms): 885 s on 16 vCPUs (AMD EPYC).", "anneals by molecular dynamics, and relaxations with a learned potential, and not DFT (80 atoms): 128 s on one shared H100.", "relaxations with a learned potential, and not DFT (80 atoms): 1 s on one shared H100.", "rev-vdW-DF2 relaxation of a slab in our DFT code, 4 runs (80 atoms): 44 to 48 s each on 16 vCPUs (AMD EPYC, Intel Xeon).", "rev-vdW-DF2 single point on a slab in our DFT code, with a search for lower electronic states, 4 runs (80 to 84 atoms): 15 to 234 s each on 16 vCPUs (AMD EPYC).", "a search for a fragment's poses with the learned potential PET-MAD (84 atoms): 147 s on 16 vCPUs (AMD EPYC).", "a search for a step's saddles with the learned potential PET-MAD (84 atoms): 378 s on 16 vCPUs (AMD EPYC).", "rev-vdW-DF2 search for a saddle and its ends in our DFT code, with the learned potential PET-MAD choosing the steps (84 atoms): 1,312 s on 16 vCPUs (Intel Xeon).", "r²SCAN+rVV10 single point on a slab in our DFT code, with a search for lower electronic states, 2 runs (80 to 84 atoms): 114 to 251 s each on 16 vCPUs (AMD EPYC, Intel Xeon).", "optB88-vdW single point on a slab in our DFT code, with a search for lower electronic states, 2 runs (80 to 84 atoms): 30 to 45 s each on 16 vCPUs (AMD EPYC).", "RPBE single point on a slab in our DFT code, with a search for lower electronic states, 2 runs (80 to 84 atoms): 28 to 31 s each on 16 vCPUs (AMD EPYC).", "rev-vdW-DF2 force constants of an adsorbate by finite differences in our DFT code (84 atoms): 590 s on 16 vCPUs (Intel Xeon)."]}